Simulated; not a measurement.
{"formula": "CeSn2S4", "space_group": "Cmcm", "property": "band gap", "method": {"name": "HSE06, without phonons or spin–orbit coupling", "program": "dft", "known_error": "In our tests HSE06 left no gap in two magnets that are measured to have one of about 1 eV or more."}, "notes": ["The calculation keeps the crystal's symmetry, so it could miss a gap that needs orbitals or charges to order, or atoms to pair.", "The remaining notes are on the crystal's structure and ground state.", "r²SCAN leaves the 4f electron of trivalent Ce at the Fermi level, which can make an insulator a metal. A partly filled 4f shell has several states in r²SCAN, and a calculation can end in one that is up to 0.1 eV per atom above the lowest.", "r²SCAN can give a metal moments that are too large, or that the real one lacks, and can choose the wrong order."], "caution": "The crystal's structure or ground state is in some doubt; see the notes after the results.", "values": {"band_gap_eV": 0.0}, "structure": {"cell": {"a": 3.915, "b": 13.175, "c": 13.264}, "sites": [["Ce", "4c", 0, 0.1159, 0.25], ["Sn", "8f", 0, 0.3695, 0.0655], ["S", "4a", 0, 0, 0], ["S", "4c", 0, 0.4643, 0.25], ["S", "8f", 0, 0.2809, 0.6222]], "relaxed_in": "r²SCAN", "starting_structure": "a calculated one from the Alexandria database"}, "ground_state": {"method": "r²SCAN", "program": "dft", "energy_above_hull_meV_per_atom": 108, "band_gap_eV": 0.0, "band_gap_with_spin_orbit_eV": 0.0, "magnetic_order": "antiferromagnetic", "kind_of_order_is_decided_in_this_method": false}, "notes_on_the_results": {"notes": ["The remaining notes are on the crystal's structure and ground state.", "The magnetic order is undecided, since the lowest states are too close to rank with confidence."]}, "run_times": {"this_property": ["HSE06 single point with band energies, with its SCF unconverged (14 atoms, 48 k-points, bands at 9 k-points, spin-polarised): 1.9 min on 32 vCPUs (Intel Xeon).", "HSE06 single point with band energies, 2 runs (14 atoms, 48 k-points, bands at 9 k-points, spin-polarised): 22 min to 3.0 h each on 32 vCPUs (Intel Xeon).", "PBEsol+U single point, with its SCF unconverged (14 atoms, 12 k-points, spin-polarised): 3.7 min on 4 vCPUs (Intel Xeon).", "PBEsol+U single point, 2 runs (14 atoms, 12 k-points, spin-polarised): 46 s to 5.2 min each on 4 vCPUs (Intel Xeon).", "PBEsol+U search for the lowest filling of the orbitals (14 atoms, 12 k-points, spin-polarised, light settings): 59 s on 4 vCPUs (Intel Xeon).", "Together these used 111 vCPU-hours."]}}